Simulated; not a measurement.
{"formula": "La2CrN3", "space_group": "C2/c", "property": "altermagnetism and spin splitting", "method": {"name": "r²SCAN", "program": "dft", "known_error": "Its classing of a given order agreed with a second analysis for all 137 antiferromagnets in our tests, so it is as sure as the calculated order and structure."}, "notes": ["These values belong to the calculated collinear order, which may well not be the real one, and another order would have others.", "The remaining notes are on the crystal's structure and ground state.", "r²SCAN can give a metal moments that are too large, or that the real one lacks, and can choose the wrong order."], "caution": "The crystal's structure or ground state is in some doubt; see the notes after the results.", "values": {"is_altermagnet": false, "largest_spin_moment_within_a_sphere_μB": 1.78, "best_other_order_less_best_altermagnet_meV_per_magnetic_atom": -82}, "structure": {"cell": {"a": 5.495, "b": 11.027, "c": 12.104, "beta": 93.39}, "sites": [["La", "8f", 0.2325, 0.2045, 0.352], ["La", "8f", 0.243, 0.1058, 0.931], ["Cr", "8f", 0.2287, 0.4996, 0.8308], ["N", "4e", 0, 0.3991, 0.25], ["N", "4e", 0, 0.9975, 0.25], ["N", "8f", 0.1972, 0.3299, 0.8674], ["N", "8f", 0.2369, 0.0981, 0.5366]], "relaxed_in": "r²SCAN", "starting_structure": "a calculated one from the Alexandria database"}, "ground_state": {"method": "r²SCAN", "program": "dft", "energy_above_hull_meV_per_atom": 3, "magnetic_order": "antiferromagnetic"}, "notes_on_the_results": {"notes": ["In the calculated order, spins are parallel out to 3.66 Å, and opposed in all of the Cr–Cr pairs at 4.93 Å and in none at 5.50 Å. The real crystal's pattern can be another.", "It isn't an altermagnet, since an inversion takes one spin's atoms to the other's, which makes the two spins' bands the same at every k-point. Of the orders that were searched, the best altermagnet lies 82 meV per Cr higher. That compares the best order of each sort on the structure and k-points of the search's rougher runs, and so leaves out what each gains by relaxing.", "The remaining notes are on the crystal's structure and ground state.", "The crystal's relaxation began in space group Cmce with 24 atoms in the primitive cell, and didn't keep that symmetry.", "Against the structure on which the magnetic orders were first compared, the lowest one's relaxation strains the crystal by up to 3.2% and shifts atoms by up to 0.61 Å."]}}